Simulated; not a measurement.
{"formula": "Ti3NbAu2C2", "space_group": "P3m1", "property": "relaxed structure and formation energy", "method": {"name": "r²SCAN", "program": "our DFT code", "known_error": "On alloys and other crystals with few anions or none in our tests, it missed measured formation enthalpies by 0.05 eV per atom and volumes by 1.5% on average. Its competing phases and elements may have used any of our builds. Put on one zero, their energies agreed within 0.13 meV per atom in nine of ten, but about one magnetic run in fifty ended in another state."}, "notes": ["A learned potential took the relaxation's first steps, and DFT finished it. No distortion of lower symmetry was looked for, except any that an order of spins or orbitals brings, so the crystal may be unstable against one.", "The values with spin–orbit coupling rest on a further run, with no atom moved. All the others leave it out. In our tests on six compounds, our DFT code and VASP differed by 0.01 eV per atom on average in the coupling's effect on the formation energy.", "The hull is built from a list of measured and predicted phases of these elements, in the same method. Most of those were relaxed by a learned potential and then loosely by DFT, which in a few left the potential's cell as it was.", "In our tests the cohesive energies of 22 transition metals missed by 0.4 eV per atom on average, and a compound carries its elements' errors in proportion.", "The states at the Fermi level are averaged over about 0.1 eV.", "A label such as Ti1 counts that element's sites, in the structure's order.", "The formation energy is relative to ω-Ti (lower in r²SCAN than its usual form), bcc Nb, fcc Au and graphite.", "Our list of phases has no other structure of this formula, so none was compared."], "values": {"formation_energy_eV_per_atom": -0.674, "energy_above_hull_meV_per_atom": 39, "cohesive_energy_eV_per_atom": 5.99, "band_gap_eV": 0.0, "states_at_fermi_level_per_eV_per_atom": 0.71, "unenhanced_sommerfeld_coefficient_mJ_per_K2_per_mol_of_atoms": 1.68, "density_g_per_cm3": 9.62, "volume_Å3_per_atom": 14.12, "magnetic_order": "none", "formation_energy_with_spin_orbit_eV_per_atom": -0.69, "band_gap_with_spin_orbit_eV": 0.0, "states_at_fermi_level_with_spin_orbit_per_eV_per_atom": 0.63, "dimensions_of_bonding": 3, "is_polar": true, "nearest_neighbours_Å": {"Ti–C": 2.11, "Nb–C": 2.18, "Ti–Au": 2.84}, "neighbours": {"Ti1": "3 C at 2.11 Å, 3 Au at 2.85 Å, 3 Nb at 2.98 Å and 6 Ti at 3.09 Å", "Ti2 and Ti3": "3 C at 2.12 Å, 3 Au at 2.84 to 2.85 Å and 9 Ti at 2.92 to 3.09 Å", "Nb": "3 C at 2.18 Å, 3 Au at 2.94 Å, 3 Ti at 2.98 Å and 6 Nb at 3.09 Å", "Au1": "3 Ti at 2.84 Å, 3 Nb at 2.94 Å and 6 Au at 3.09 Å [anticuboctahedron]", "Au2": "6 Ti at 2.85 Å and 6 Au at 3.09 Å [anticuboctahedron]", "C1": "6 Ti at 2.12 Å [CTi₆ octahedron, angles 87 to 93°]", "C2": "3 Ti at 2.11 Å and 3 Nb at 2.18 Å [CTi₃Nb₃ octahedron]"}, "lowest_mixture_of_other_formulas": [{"formula": "Ti6C5", "space_group": "C2/m", "share_of_atoms": 0.37, "formation_energy_eV_per_atom": -0.984, "structure_is_from": "Alexandria"}, {"formula": "TiAu2", "space_group": "Cmcm", "share_of_atoms": 0.346, "formation_energy_eV_per_atom": -0.489, "structure_is_from": "our own calculations"}, {"formula": "Nb2C", "space_group": "Pnma", "share_of_atoms": 0.188, "formation_energy_eV_per_atom": -0.591, "structure_is_from": "the Materials Project"}, {"formula": "Ti3AuC", "space_group": "Pm-3m", "share_of_atoms": 0.096, "formation_energy_eV_per_atom": -0.721, "structure_is_from": "Alexandria"}], "energy_above_that_mixture_meV_per_atom": 39}, "structure": {"cell": {"a": 3.085, "c": 13.699}, "sites": [["Ti", "1a", 0, 0, 0], ["Ti", "1a", 0, 0, 0.3249], ["Ti", "1b", "1/3", "2/3", 0.4939], ["Nb", "1b", "1/3", "2/3", 0.8257], ["Au", "1a", 0, 0, 0.6554], ["Au", "1b", "1/3", "2/3", 0.1622], ["C", "1c", "2/3", "1/3", 0.4094], ["C", "1c", "2/3", "1/3", 0.9172]], "relaxed_in": "r²SCAN", "before_relaxation": {"source": "a calculated one, made by putting other elements into a structure from the Materials Project or the Crystallography Open Database and relaxing it with the learned potential PET-OMat", "space_group": "P3m1", "cell": {"a": 3.086, "c": 13.869}, "sites": [["Ti", "1a", 0, 0, 0], ["Ti", "1a", 0, 0, 0.3262], ["Ti", "1b", "1/3", "2/3", 0.4936], ["Nb", "1b", "1/3", "2/3", 0.8269], ["Au", "1a", 0, 0, 0.6565], ["Au", "1b", "1/3", "2/3", 0.163], ["C", "1c", "2/3", "1/3", 0.41], ["C", "1c", "2/3", "1/3", 0.9182]]}}, "notes_on_the_results": {"notes": ["Through its 3 C, Ti1 shares edges with 3 Nb, and corners with 6 Ti (Ti–C–Ti 94°) and 3 Nb. Through their 3 C, Ti2 and Ti3 each share edges with 3 Ti, and corners with 9 Ti (Ti–C–Ti 93 to 180°). Through its 3 C, Nb shares edges with 3 Ti, and corners with 3 Ti and 6 Nb (Nb–C–Nb 90°). That count leaves out Au.", "No lower state came from starting with parallel or opposed spins."]}, "run_times": {"relaxation_and_ground_state": ["Our DFT code, r²SCAN single point, 8 runs: from 8 s (8 atoms, 288 k-points, light settings) to 33 s (16 atoms, 144 k-points, spin-polarised, light settings) on 4 vCPUs, summing to 2.2 min.", "Our DFT code, r²SCAN single point, 2 runs (16 atoms, 144 k-points, spin-polarised, light settings): 16 to 20 s each on 16 vCPUs (AMD EPYC).", "Our DFT code, r²SCAN relaxation (8 atoms, 432 k-points, 6 steps): 12 s on 16 vCPUs (AMD EPYC).", "Our DFT code, r²SCAN single point with band energies (8 atoms, 441 k-points, bands at 192 k-points): 21 s on 4 vCPUs (AMD EPYC).", "Our DFT code, r²SCAN single point with density of states (8 atoms, 225 k-points, 1,800-point k-mesh for the density of states): 15 s on 4 vCPUs (Intel Xeon).", "Our DFT code, r²SCAN+SOC single point with density of states (8 atoms, 225 k-points, 1,800-point k-mesh for the density of states): 19 s on 16 vCPUs (AMD EPYC).", "Together these used 29 vCPU-minutes."]}}